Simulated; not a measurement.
{"formula": "ZnFeP2O7", "space_group": "P-1", "property": "refractive index and optical absorption", "method": {"name": "r²SCAN+U by independent particles, moved to HSE06's gap, without excitons, local fields, phonons or spin–orbit coupling", "program": "dft", "known_error": "We have no test on magnets, and in our tests on 54 other crystals with direct gaps over 1.2 eV, it missed the refractive index measured below the gap by 3% on average."}, "notes": ["In a magnet one shift for all transitions is crude, and those within an ion's own shell, which colour many such crystals, are missing.", "The onsets share the error of HSE06's gap. In our tests on 44 magnetic insulators of 3d metals, HSE06 missed the measured gap, mostly an edge of absorption, by 0.7 eV on average, and was usually too wide.", "The remaining notes are on the crystal's structure and ground state.", "In our tests on oxides, the gap in r²SCAN with a U missed measured ones by 0.5 eV on average, and was about as often too wide as too narrow.", "r²SCAN+U can choose the wrong magnetic order, or give one to a crystal that really has none."], "caution": "Some of these results are doubtful; see the notes after them.", "values": {"refractive_index_at_long_wavelengths": 1.72, "electronic_permittivity": 2.96, "refractive_index_at_589_nm": 1.74, "refractive_index_at_589_nm_by_polarisation": {"at 35° from c": 1.72, "at 45° from a": 1.74, "at 29° from b": 1.76}, "birefringence_at_long_wavelengths": 0.037, "birefringence_at_589_nm": 0.04, "abbe_number": 61, "onset_of_direct_absorption_at_1_per_μm_eV": 5.53, "onset_above_band_gap_eV": 1.42, "onset_of_direct_absorption_at_10_per_μm_eV": 6.58, "direct_absorption_at_589_nm_per_μm": 0, "efficiency_of_an_ideal_solar_cell_0.5_μm_thick_by_direct_absorption_percent": 0.0}, "structure": {"cell": {"a": 5.554, "b": 6.318, "c": 7.366, "alpha": 82.27, "beta": 86.44, "gamma": 72.38}, "sites": [["Zn", "2i", 0.1776, 0.3455, 0.3446], ["Fe", "2i", 0.2337, 0.8444, 0.8056], ["P", "2i", 0.2795, 0.8024, 0.3898], ["P", "2i", 0.3032, 0.3177, 0.9081], ["O", "2i", 0.1158, 0.6456, 0.4275], ["O", "2i", 0.1239, 0.0431, 0.3315], ["O", "2i", 0.1387, 0.5509, 0.8333], ["O", "2i", 0.1829, 0.1367, 0.8935], ["O", "2i", 0.3958, 0.3124, 0.0997], ["O", "2i", 0.4443, 0.7232, 0.2148], ["O", "2i", 0.4481, 0.7839, 0.5509]], "relaxed_in": "r²SCAN+U (U = 2.5 eV on Fe)", "starting_structure": "a calculated one from the Materials Project"}, "ground_state": {"method": "r²SCAN+U", "program": "dft", "energy_above_hull_meV_per_atom": 6, "magnetic_order": "antiferromagnetic"}, "notes_on_the_results": {"notes": ["Every transition is moved up by 0.68 eV, which makes the least direct gap 4.12 eV, as in HSE06. That is also its band gap.", "The transition across r²SCAN+U's least direct gap is forbidden or nearly so: its Kane energy 2|p|²/m is under 0.01 eV. No transition at that point up to 3.0 eV higher has a mean Kane energy of 1 eV.", "Direct absorption that is under 1 per μm, but can still matter in a thick piece, begins at the least direct gap of 4.12 eV.", "Some polarisation reaches 1 per μm at 4.68 eV, but from 4.74 to 5.51 eV none does, and only at 6.07 eV do they all. The first polarisation lies at 35° from a and the last at 46° from c, 77° apart. In between, the strongest absorption falls back to 0.07 per μm, at 4.91 eV.", "A weaker band lies below the main absorption, and the onset at 1 per μm may be either's."]}, "run_times": {"this_property": ["HSE06 single point with band energies (44 atoms, 12 k-points, bands at 7 k-points, spin-polarised): 2.9 min on 16 vCPUs (AMD EPYC).", "r²SCAN+U single point with independent-particle optics, 2 runs (44 atoms, 90 k-points, spin-polarised): 3.3 min (1 k-point for the optics, 84 empty bands) and 46 min (134 empty bands) on 16 vCPUs (AMD EPYC).", "Together these used 14 vCPU-hours."]}}